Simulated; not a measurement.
{"formula": "Ti2MoRu", "space_group": "P4/mmm", "property": "Bader charges", "method": {"name": "r²SCAN, with Bader's analysis of the density", "program": "our DFT code", "known_error": "In our tests on over 100 crystals, our DFT code's and VASP's mean charges of an element differed by 0.01 e in the median, and by about 0.3 e at most, in perchlorates, where our DFT code's match a calculation with all the electrons."}, "notes": ["A Bader charge is not an oxidation state: in a salt it's usually smaller, and in an alloy it also counts how the atoms share the space.", "Our own script averages the atoms' charges, and gives any maximum of the density on a bond between two like atoms of a non-metal or metalloid to those atoms.", "Electrons between the atoms, as in an electride, count as an atom's unless the density has a maximum there."], "structure": {"cell": {"a": 3.09, "c": 6.301}, "sites": [["Ti", "2g", 0, 0, 0.2569], ["Mo", "1c", 0.5, 0.5, 0], ["Ru", "1d", 0.5, 0.5, 0.5]], "relaxed_in": "r²SCAN", "starting_structure": "a calculated one from the Alexandria database"}, "values": {"mean_charges_e": {"Ti": 1.26, "Mo": -1.01, "Ru": -1.51}, "mean_basin_volumes_Å3": {"Ti": 9.8, "Mo": 20.2, "Ru": 20.4}}, "ground_state": {"method": "r²SCAN", "program": "our DFT code", "energy_above_hull_meV_per_atom": 61, "magnetic_order": "none"}, "run_times": {"this_property": ["Our DFT code, r²SCAN single point with Bader charges (4 atoms, 3,388 k-points): 16 s on 4 vCPUs (AMD EPYC)."]}}